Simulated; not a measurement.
{"formula": "Lu6UO12", "space_group": "R-3", "property": "effective masses", "method": {"name": "r²SCAN without spin–orbit coupling or phonons, as the bare bands' conductivity masses, averaged over each edge's carriers at 300 K", "program": "The DFT code and BoltzTraP2 26.3.1"}, "notes": ["A carrier's mass is the harmonic mean over directions.", "The distance to the next band is the least at one k-point, among the states within 0.1 eV of the edge.", "A density-of-states mass gives the effective density of states at 300 K, and can lie under the conductivity mass where a band isn't parabolic.", "r²SCAN puts lutetium's filled 4f level too high, so it may form the valence top here or mix into it, where a real crystal's doesn't.", "Values are capped at 50 mₑ. A heavier mass is only rough, and the interpolation's noise can make it far too light.", "In reality an actinide's 5f bands are much changed by spin–orbit coupling and by correlation, which are left out, so the figures for any edge that is made of them are only a rough guide.", "Coordinates of k are in the reciprocal axes of the conventional cell.", "The remaining notes are on the crystal's structure and ground state.", "Where empty 5f levels set the gap, that in r²SCAN can be far narrower than a hybrid functional's, and we haven't tested it against measurement.", "With spin–orbit coupling a gap in r²SCAN is usually too narrow, so it needn't be nearer the real one than the gap without."], "caution": "Some of these results are doubtful; see the notes after them.", "values": {"electron_mass_mₑ": "over 50", "electron_masses_by_direction_mₑ": {"in the ab plane": "over 50", "along c": "over 50"}, "electron_density_of_states_mass_mₑ": 21, "effective_density_of_conduction_states_at_300_K_per_cm3": 2.4e+21, "conduction_bottom_at": "zone-boundary point k = (0, 1, 0.5)", "distance_to_the_next_conduction_band_eV": 0.72, "hole_mass_mₑ": 3.8, "hole_masses_by_direction_mₑ": {"in the ab plane": 2.8, "along c": 14}, "hole_density_of_states_mass_mₑ": 15, "effective_density_of_valence_states_at_300_K_per_cm3": 1.4e+21, "valence_top_at": "near k = (0.53, 0.27, 0.17)", "distance_to_the_next_valence_band_eV": 0.0}, "structure": {"cell": {"a": 9.786, "c": 9.169}, "sites": [["Lu", "18f", 0.0348, 0.2495, 0.6399], ["U", "3a", 0, 0, 0], ["O", "18f", 0.0281, 0.2178, 0.3955], ["O", "18f", 0.0312, 0.1966, 0.884]], "relaxed_in": "r²SCAN", "starting_structure": "a calculated one from the Materials Project"}, "ground_state": {"method": "r²SCAN", "program": "dft", "energy_above_hull_meV_per_atom": 0, "magnetic_order": "none"}, "notes_on_the_results": {"notes": ["Electrons, whose edge lies at the zone-boundary point k = (0, 1, 0.5): 110 mₑ in the ab plane and 100 along c, with a harmonic mean of 110. Their density-of-states mass, with all bands and valleys, is 20.7 mₑ. At the edge's own wavevector, the next band lies 0.79 eV higher. Among the states within 0.1 eV of the edge, that vertical distance falls to about 0.72 eV.", "The gap of these bands, 1.85 eV, is well under HSE06's with spin–orbit coupling, 3.48, so their edges may be other states than the real ones, or have other shapes."], "on_the_method": {"known_error": "We have no test on bands as narrow as its electrons' and holes', whose masses depend strongly on the functional, and whose real carriers often hop as small polarons."}}, "run_times": {"this_property": ["r²SCAN single point with band energies, 5 runs (19 atoms, 54 k-points): from 11 s (bands at 46 k-points) to 45 s (bands at 320 k-points) on 16 vCPUs (AMD EPYC), summing to 2.7 min.", "r²SCAN single point with band energies, 2 runs (19 atoms, 54 k-points): 18 s (bands at 1 k-point) and 26 s (bands at 14 k-points) on 4 vCPUs (AMD EPYC).", "BoltzTraP2, band interpolation and Boltzmann transport (19 atoms, 8 bands, 494 irreducible k-points): 29 s on 4 vCPUs (Intel Xeon).", "Together these used 48 vCPU-minutes."]}}